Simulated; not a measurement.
{"defect": "Ga in place of Al", "place": "2.0 Å into the amorphous Al₂O₃ from interface 2, amorphous InGa₃Zn₂O₈ over amorphous Al₂O₃", "stack": "amorphous Al₂O₃ on amorphous InGa₃Zn₂O₈", "series": ["Ga on the Al site of amorphous Al₂O₃ in a stack of amorphous Al₂O₃ on amorphous InGa₃Zn₂O₈, by its depth at interface 2, amorphous InGa₃Zn₂O₈ over amorphous Al₂O₃"], "model": "The clean cell has 270 atoms and is 11.0 × 11.0 Å in the plane. It repeats 14 Å of amorphous InGa₃Zn₂O₈ and 11 Å of amorphous Al₂O₃, with no vacuum. The periodic stack has 14 Å of amorphous InGa₃Zn₂O₈ and 11 Å of amorphous Al₂O₃, with two abrupt interfaces and no hydrogen. Both glasses were melted and quenched together, with walls to keep their cations from mixing, on the learned potential NEP89, and then annealed on the learned potential PET-MAD, while a restraint kept the layers from polarising along the normal. This one was chosen from 8 that r²SCAN relaxed, by their energies, gaps, built-in fields and odd coordinations. It was quenched as InGaZnO₄, and Ga then replaced half of the In, evenly in depth and on the sites with fewer neighbours. r²SCAN aged it by keeping whichever of 1022 local disturbances lowered it, and relaxed its atoms and its period at a fixed area. The glass rearranged on that replacement, with atoms moving by up to 2.2 Å, so a site may have other neighbours than in the InGaZnO₄ stack. It is one model of many possible local structures.", "method": "Plane-wave PAW DFT in our DFT code, with waves that fade out about a cutoff of 510 eV and end at 561, the one k-point (¼, ¼, ¼) and 0.01 eV of Gaussian smearing. The meta-GGA r²SCAN and the screened hybrid HSE06 each relaxed all the atoms, at a fixed lattice. The learned potential PET-MAD, which knows no charge, relaxed 50 starts near this site and proposed 14 forms. Rough neutral single points, and then the relaxed states' orbitals, suggested which charges could be stable with the Fermi level between about 0.0 and 4.5 eV on HSE06's scale below. No charge past ±4 was tried, nor past ±2 in a cell that differs from the clean one only by an O atom or an added H. r²SCAN relaxed the likeliest forms, and some that were built by rule, with the charge +2, +1, 0 or −1. In each charge that it held, it also relaxed any new form among the lowest two that another learned potential found from those forms and 32 or more distortions. That search had two rounds, whose starts and forms are counted together, repeats included. The second had more and other distortions, and handed up to twice as many forms to r²SCAN. HSE06 relaxed the lowest of them and further starts, with the charge +2, +1, 0 or −1. Each charge's lowest state was then solved again, in every functional, with a free spin and a search for lower electronic states. A charge counts only if it stays at the defect. Its periodic images are removed by this study's own solution of Komsa and Pasquarello's model, with a Gaussian charge and a fitted dipole between layers of calculated permittivity, lined up at the far atoms. As a check, HSE06 relaxed each state again in a cell of twice the area, without that search. A layer's band edges are calculated apart, in the same functional on a k-mesh, and lined up by the potential at its inner atoms. They are the bulk material's, and lack a thin layer's confinement, though a monolayer's are those of the lone sheet. A crystal's have r²SCAN's shift from spin–orbit coupling, which nothing else has, and a glass's lie in the tails of its bands. No energy has vibrations or temperature.", "known_errors": "Against 10 measured levels of dangling bonds at Si and SiC under SiO₂, HSE06 was 0.58 eV off on average (28% of the gap). That failed our check, as it did no better between like cases than predicting no change. On Si its +1/0 levels were on average 0.31 eV too low (28%), and its 0/−1 levels 0.13 eV too high (12%). On SiC those of a C adatom over a second-layer C, which may not be the measured centre, were 2.01 eV too high (62%). Against 46 measured levels of main-group defects in bulk crystals, placed in the middle of such stacks' channels, HSE06 gave a value for 43, and was 0.13 eV off on average (7% of the gap). That missed our marks, but beat predicting no change between like cases. Against 24 measured levels of transition metals placed likewise, HSE06 was 0.18 eV off on average (13% of the gap). That passed our check. Against 9 measured levels in insulators, which are less surely assigned, HSE06 gave a value for 7, and was 0.54 eV off on average (8% of the insulator's calculated gap), mostly too low. That missed our marks, but beat predicting no change between like cases. Against 36 measured valence offsets at insulators, HSE06 was 0.73 eV off on average (36% of their size), mostly too low. That missed our marks, but beat predicting no change between like cases. HSE06's isotropic hyperfine couplings were a median of 22% from 9 measured ones. That missed our marks, but beat predicting no change between like cases. A 4×4 k-mesh moved r²SCAN's formation energies of seven defects by up to 0.03 eV (about 1%) in a stack on Si that is 12 Å wide, and a Si vacancy's by 0.18 eV (about 5%) in one of 11 Å. The search for forms had one round unless the method says two, and it can miss a lower one, above all in a glass. After one round, a harder search put some charge over 0.1 eV lower in r²SCAN in 18 of 70 random defects, by 0.55 eV on average (19% of those formation energies) and up to 1.3. After two, a third round did so in 8 of 50 others, by 0.47 eV on average (23% of those formation energies) and up to 1.0. A state with fewer than two unpaired electrons had our DFT code's light search for lower electronic states, and its standard one lowered none of 180 such states. In 139 defects, VASP's r²SCAN levels on the same structures differed by 0.02 eV on average (0.8% of the first layer's HSE06 gap).", "notes": ["The defect may have further levels in its own layer's wider gap, since a charge whose orbital lies in the bands of amorphous InGa₃Zn₂O₈ can't be kept on it here.", "A level within about 1 eV of an edge of amorphous Al₂O₃ may be that of a carrier which the glass traps by itself, beside the defect.", "In HSE06 the valence band of amorphous Al₂O₃ reaches into the gap of amorphous InGa₃Zn₂O₈, to 0.34 eV, so a level or a Fermi level under that lies in that band."], "conventions": "Edges, levels and orbitals count from each functional's own valence edge of amorphous InGa₃Zn₂O₈, where that layer comes nearest to the defect. A formation energy has the Fermi level there, and exchanges atoms with α-Ga and fcc Al. A solid element has its r²SCAN structure, a dense k-mesh, and no spin unless it's Cr, Mn, Fe, Co or Ni. A hybrid's energy for a metal is a doubtful zero, as the program often warned there of an unstable state, and its search lowered Co and Ni by 0.1 to 0.3 eV an atom. Atoms keep their numbers in the clean stack. The near atoms' places count from the defect's centre, with z across the layers. Each is at its periodic image nearest that, so a bond may cross the cell's edge. An IAO charge is an atom's charge in our DFT code's intrinsic atomic orbitals. A distortion includes any shift of whole layers against each other, which so small a cell can exaggerate.", "the_site_in_the_clean_stack_in_HSE06": {"atoms": [{"atom": "Al160", "bonds_angstrom": ["O 1.689", "O 1.777", "O 1.778", "O 1.824"], "bond_angles_degrees": [103.1, 104.1, 105.7, 105.8, 116.3, 120.2], "iao_charge": 1.34}]}, "band_edges_eV": {"HSE06": {"amorphous InGa₃Zn₂O₈": {"valence": 0.0, "conduction": 2.86}, "amorphous Al₂O₃": {"valence": 0.34, "conduction": 5.78}}, "HISS": {"amorphous InGa₃Zn₂O₈": {"valence": 0.0, "conduction": 3.81}, "amorphous Al₂O₃": {"valence": 0.3, "conduction": 6.81}}, "TASK": {"amorphous InGa₃Zn₂O₈": {"valence": 0.0, "conduction": 2.71}, "amorphous Al₂O₃": {"valence": 0.24, "conduction": 6.35}}, "r²SCAN": {"amorphous InGa₃Zn₂O₈": {"valence": 0.0, "conduction": 1.71}, "amorphous Al₂O₃": {"valence": 0.3, "conduction": 4.67}}}, "lowest held charges as the Fermi level rises through the gap of amorphous InGa₃Zn₂O₈": {"HSE06": ["+1 (with carriers in a trap beside the site)", "0"], "HISS": ["+1 (with carriers in a trap beside the site)", "0"], "TASK": ["0"], "r²SCAN": ["+1 (with carriers in a trap beside the site)", "0"]}, "to_add_to_HSE06's_formation_energies_eV": {"with Al from amorphous Al₂O₃ that is in equilibrium with the element O": -7.49}, "charges_tried_and_not_held": {"HSE06": {"+2": "the charge or a change of bonds went elsewhere in the stack", "−1": "an electron lay in the stack's own empty states, wholly or in part"}, "r²SCAN": {"+2": "a hole lay in the stack's own filled states, wholly or in part", "−1": "an electron lay in the stack's own empty states, wholly or in part"}}, "agreement_of_the_functionals": {"formation_energies_of_one_sign": "2 of 2"}, "run_times": ["r²SCAN relaxation in our DFT code, 11 runs (270 atoms): 85 to 1,444 s each on 16 vCPUs (AMD EPYC, Intel Xeon).", "search of the defect's forms with the learned potential PET-MAD, 2 runs (270 atoms): 293 to 359 s each on 16 vCPUs (AMD EPYC).", "r²SCAN single point with a search for lower states in our DFT code, 3 runs (270 atoms): 137 to 642 s each on 16 vCPUs (AMD EPYC, Intel Xeon, Intel Xeon 6975P-C).", "r²SCAN rough single points on the proposed forms in our DFT code, 3 runs (270 atoms): 130 to 212 s each on 16 vCPUs (AMD EPYC, AMD EPYC 9755, Intel Xeon).", "relaxations with a learned potential, and not DFT, 3 runs (270 atoms): 9 to 16 s each on one shared H100.", "r²SCAN relaxation in our DFT code, 3 runs (270 atoms): 15 to 17 s each on one H100.", "HSE06 relaxation in our DFT code, 2 runs (270 to 540 atoms): 25 to 29 s each on one H200.", "HSE06 single point with a search for lower states in our DFT code (270 atoms): 588 s on 32 vCPUs (AMD EPYC).", "HSE06 relaxation in our DFT code, 4 runs (270 to 540 atoms): 17 to 107 s each on one H100.", "HSE06 relaxation in our DFT code (270 atoms): 1,849 s on 16 vCPUs (Intel Xeon).", "HSE06 relaxation in our DFT code (270 atoms): 540 s on 32 vCPUs (AMD EPYC).", "HSE06 single point with a search for lower states in our DFT code, 4 runs (270 atoms): 37 to 307 s each on one H100.", "HISS single point with a search for lower states in our DFT code, 2 runs (270 atoms): 62 to 63 s each on one H100.", "HISS single point with a search for lower states in our DFT code (270 atoms): 559 s on 32 vCPUs (AMD EPYC).", "TASK single point with a search for lower states in our DFT code, 2 runs (270 atoms): 13 to 15 s each on one H100.", "TASK single point with a search for lower states in our DFT code (270 atoms): 145 s on 16 vCPUs (AMD EPYC)."]}